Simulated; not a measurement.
{"formula": "AsP3", "space_group": "Cm", "property": "dielectric response", "method": {"name": "r²SCAN perturbation theory for the field, and r²SCAN+rVV10 finite displacements for the vibrations, at 0 K", "program": "dft", "known_error": "In our tests against measurements, in r²SCAN, electronic permittivities were typically 5% off (81 crystals)."}, "caution": "Some of these results are doubtful; see the notes after them.", "values": {"static_permittivity": null, "electronic_permittivity": null, "ionic_permittivity": null, "refractive_index": null, "principal_refractive_indices": null, "birefringence": null, "reflectance_below_the_gap": null, "electronic_polarisability_Å3_per_formula_unit": null, "static_permittivity_tensor": null, "electronic_permittivity_tensor": null, "born_charges_e": null, "infrared_active_frequencies_cm-1": null, "permittivity_that_each_adds": null, "other_optical_frequencies_cm-1": null, "highest_polar_longitudinal_frequency_cm-1": null}, "structure": {"cell": {"a": 10.798, "b": 3.388, "c": 4.524, "beta": 91.86}, "sites": [["As", "2a", 0, 0, 0], ["P", "2a", 0.209, 0, 0.1915], ["P", "2a", 0.5108, 0, 0.6492], ["P", "2a", 0.708, 0, 0.5155]], "relaxed_in": "r²SCAN+rVV10", "starting_structure": "a calculated one from the Alexandria database"}, "ground_state": {"method": "r²SCAN+rVV10", "program": "dft", "energy_above_hull_meV_per_atom": 29, "magnetic_order": "none"}, "notes_on_the_results": {"notes": ["The numbers that follow are only as calculated, and are too unsure to count as results. In r²SCAN+rVV10 the least direct gap is only 0.10 eV, under our limit of 0.3 eV, below which the response to a field may not be converged.", "Electronic permittivity ε∞, with the ions held: 13.20 along b, and from 9.78 to 22.29 in the plane of a and c, with a mean of 15.09. Well below the gap and above the vibrations, the mean gives a refractive index of 3.885, and the birefringence is 1.593. Light that passes straight through the layers has indices of 3.634 and 4.720, which differ by 1.087. The least direct gap is only 0.10 eV in r²SCAN+rVV10, whose gaps are usually too narrow, so the electronic permittivity and the figures that grow with it may be too large. In our tests r²SCAN's ε∞ was 7% above measurement in GaAs, but 29% in Cu₂O, whose band edge has d states.", "Born charges in e, as means over directions: As +0.48 (principal values −0.07, +0.52 and +0.99), P1 −0.17 (principal values −0.42, −0.16 and +0.07), P2 −0.23 (principal values −0.54, −0.36 and +0.22), P3 −0.08 (principal values −0.52, 0.00 and +0.28).", "Static permittivity, with the ions free and the cell held: 13.3 along b, and from 9.90 to 23.7 in the plane of a and c, with a mean of 15.6. For a field straight across the layers the static permittivity is 9.92. Of the 0.52 that the ions add to the mean permittivity, 0.47 comes from the vibration at 121 cm⁻¹ (kinetic energy 70% P and 30% As). The polar vibrations' mean frequency, weighted by what each adds and taken over inverse squares, is 126 cm⁻¹.", "Optical vibrations at Γ, without the longitudinal shift, in cm⁻¹: 121*, 162*, 193*, 302*, 351*, 380*, 410*, 420*, 456*. Those marked * are infrared-active. The lowest optical vibration's kinetic energy is 70% P and 30% As, and the highest one's 100% P. With the field that a long polar wave brings, the highest frequency in any direction is 456 cm⁻¹.", "The remaining notes are on the crystal's structure and ground state.", "In r²SCAN+rVV10, a gap as narrow as this crystal's is often half the real one, or less."]}, "run_times": {"this_property": ["r²SCAN+rVV10 finite-difference Γ-point phonons with their ground state (4 atoms, 480 k-points): 63 s on 16 vCPUs (Intel Xeon).", "r²SCAN DFPT permittivity and Born charges with their ground state (4 atoms, 480 k-points, 2,205-point k-mesh for the density and further k-points of its own for the field's response): 51 s on 16 vCPUs (Intel Xeon).", "Together these used 30 vCPU-minutes."]}}